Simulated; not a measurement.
{"formula": "Ca3Co2Cu2P4", "space_group": "P-3m1", "property": "relaxed structure and formation energy", "method": {"name": "r²SCAN", "program": "dft", "known_error": "On magnetic metals in our tests, it missed measured formation enthalpies by 0.08 eV per atom and volumes by 2% on average. Its competing phases and elements may have used any of our builds. Put on one zero, their energies agreed within 0.13 meV per atom in nine of ten, but about one magnetic run in fifty ended in another state."}, "notes": ["A learned potential took the relaxation's first steps, and DFT finished it. No distortion of lower symmetry was looked for, except any that an order of spins or orbitals brings, so the crystal may be unstable against one.", "The hull is built from a list of measured and predicted phases of these elements, in the same method. Most of those were relaxed by a learned potential and then loosely by DFT, which in a few left the potential's cell as it was.", "In our tests the cohesive energies of 22 transition metals missed by 0.4 eV per atom on average, and a compound carries its elements' errors in proportion.", "The states at the Fermi level are averaged over about 0.1 eV.", "A label such as Ca1 counts that element's sites, in the structure's order.", "Our list of phases has no other structure of this formula, so none was compared.", "r²SCAN puts the magnetic metals Cr, Fe and Co too low in energy beside many of their compounds, so one that has been made can seem unstable, most of all where that element is among its competing phases. In our tests, the formation energies of CoSb, Co₂P, Zr₂Co, HfCo₂, FeGe, FeSi and Cr₃Si lay about 0.1 to 0.2 eV per atom above measured ones, but those of Pt's alloys with Cr or Fe (CrPt₃, FePt, FePt₃ and Fe₃Pt) lay about as far below.", "r²SCAN can give a metal moments that are too large, or that the real one lacks, and can choose the wrong order."], "caution": "Some of these results are doubtful; see the notes after them.", "structure": {"cell": {"a": 3.876, "c": 14.634}, "sites": [["Ca", "1a", 0, 0, 0], ["Ca", "2c", 0, 0, 0.2815], ["Co", "2d", "1/3", "2/3", 0.4436], ["Cu", "2d", "1/3", "2/3", 0.8586], ["P", "2d", "1/3", "2/3", 0.1384], ["P", "2d", "1/3", "2/3", 0.5915]], "relaxed_in": "r²SCAN", "before_relaxation": {"source": "a calculated one from the Open Quantum Materials Database", "space_group": "P-3m1", "cell": {"a": 3.876, "c": 14.597}, "sites": [["Ca", "1a", 0, 0, 0], ["Ca", "2c", 0, 0, 0.2824], ["Co", "2d", "1/3", "2/3", 0.4425], ["Cu", "2d", "1/3", "2/3", 0.8592], ["P", "2d", "1/3", "2/3", 0.1382], ["P", "2d", "1/3", "2/3", 0.5905]]}}, "values": {"formation_energy_eV_per_atom": -0.856, "energy_above_hull_meV_per_atom": 78, "cohesive_energy_eV_per_atom": 4.22, "band_gap_eV": 0.0, "states_at_fermi_level_per_eV_per_atom": 0.46, "unenhanced_sommerfeld_coefficient_mJ_per_K2_per_mol_of_atoms": 1.08, "density_g_per_cm3": 4.27, "volume_Å3_per_atom": 17.31, "magnetic_order": "antiferromagnetic", "kind_of_order_is_decided_in_this_method": true, "net_moment_μB_per_formula_unit": 0.0, "dimensions_of_bonding": 3, "is_polar": false, "nearest_neighbours_Å": {"Co–P": 2.17, "Cu–P": 2.24, "Ca–P": 2.91}, "neighbours": {"Ca1": "6 P at 3.02 Å [CaP₆ octahedron, angles 80 to 100°]", "Ca2": "6 P (3 at 2.91 and 3 at 3.07 Å) and 3 Cu at 3.04 Å [CaP₆ octahedron, angles 78 to 99°]", "Co": "4 P (1 at 2.17 and 3 at 2.30 Å) and 3 Co at 2.78 Å [CoP₄, with angles of 103 and 115°]", "Cu": "3 P at 2.24 Å [CuP₃ trigonal plane]", "P1": "3 Cu at 2.24 Å and 6 Ca (3 at 3.02 and 3 at 3.07 Å)", "P2": "4 Co (1 at 2.17 and 3 at 2.30 Å) and 3 Ca at 2.91 Å"}, "shortest_distances_of_other_pairs_Å": {"Ca–Co": 3.26, "Ca–Ca": 3.88, "Cu–Cu": 3.88}, "lowest_mixture_of_other_formulas": [{"formula": "CaCuP", "space_group": "P6_3/mmc", "share_of_atoms": 0.545, "formation_energy_eV_per_atom": -0.997, "structure_is_from": "the Materials Project"}, {"formula": "CaCo2P2", "space_group": "I4/mmm", "share_of_atoms": 0.455, "formation_energy_eV_per_atom": -0.858, "structure_is_from": "the Materials Project"}], "energy_above_that_mixture_meV_per_atom": 78}, "notes_on_the_results": {"notes": ["Through its 6 P, Ca1 shares faces with 2 Ca, edges with 6 Ca and 6 Cu, and corners with 12 Ca (Ca–P–Ca 137°) and 6 Cu. Through its 6 P, Ca2 shares a face with 1 Ca, edges with 6 Ca, 3 Co and 3 Cu, and corners with 6 Ca (Ca–P–Ca 137°), 6 Co and 3 Cu. Through its 4 P, Co shares edges with 3 Ca and 3 Co, and corners with 6 Ca and 6 Co (Co–P–Co 115°). Through its 3 P, Cu shares edges with 6 Ca, and corners with 6 Ca and 6 Cu (Cu–P–Cu 120°).", "The formation energy is relative to fcc Ca, ferromagnetic fcc Co (lower in r²SCAN than its usual form), fcc Cu and black P (measured enthalpies usually start from red P or else from white P, which lies higher).", "In its magnetic order, a distortion strains the crystal by up to 0.2% and shifts atoms by up to 0.04 Å, which is averaged out in the structure that is given."]}, "run_times": {"relaxation_and_ground_state": ["The learned potential PET-OMat, first guess at the structure, which DFT may not use (11 atoms): 10 s on 4 vCPUs (AMD EPYC).", "r²SCAN single point, 8 runs (11 atoms): from 11 s (225 k-points, light settings) to 37 s (225 k-points, spin-polarised, light settings) on 4 vCPUs (AMD EPYC), summing to 2.5 min.", "r²SCAN single point, 8 runs (22 atoms): from 8 s (144 k-points, light settings) to 57 s (240 k-points, spin-polarised) on 16 vCPUs (AMD EPYC), summing to 3.9 min.", "r²SCAN relaxation, 4 runs: from 10 s (11 atoms, 225 k-points, 5 steps) to 60 s (22 atoms, 120 k-points, spin-polarised, 5 steps) on 16 vCPUs (AMD EPYC), summing to 1.8 min.", "r²SCAN single point with band energies (22 atoms, 240 k-points, bands at 180 k-points, spin-polarised): 2.0 min on 16 vCPUs (AMD EPYC).", "Together these used 2.2 vCPU-hours."]}}